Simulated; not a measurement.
{"formula": "Sr2Cu3AuSb4", "space_group": "P-4m2", "property": "electric field gradients and quadrupole couplings", "method": {"name": "r²SCAN", "program": "dft", "known_error": "These runs use's own PAW data, which differ from the ground state's."}, "notes": ["The gradients are for atoms at rest. Vzz is the tensor's principal value of largest size. A coupling is the size of eQVzz/h, for the isotope's tabulated quadrupole moment Q (Stone, IAEA, INDC(NDS)-0833, 2021). A site's number counts its element's sites in the structure's order.", "Spin–orbit coupling is left out, which can move the gradients at and beside Au and Sb. In our tests it moved some heavy elements' by next to nothing, and Bi's in Bi₂Se₃ by over half."], "structure": {"cell": {"a": 4.623, "c": 10.868}, "sites": [["Sr", "2g", 0, 0.5, 0.2412], ["Cu", "1a", 0, 0, 0], ["Cu", "2g", 0, 0.5, 0.6269], ["Au", "1b", 0.5, 0.5, 0], ["Sb", "1c", 0.5, 0.5, 0.5], ["Sb", "1d", 0, 0, 0.5], ["Sb", "2g", 0, 0.5, 0.8622]], "relaxed_in": "r²SCAN", "starting_structure": "a calculated one from the Alexandria database"}, "values": {"sites": {"Sr": {"Vzz_1e21_V_per_m2": 1.16, "asymmetry": 0.03, "isotope": "87Sr", "quadrupole_coupling_size_MHz": 8.54, "highest_NQR_line_MHz": 1.42}, "Cu1": {"Vzz_1e21_V_per_m2": -0.41, "asymmetry": 0.0, "isotope": "63Cu", "quadrupole_coupling_size_MHz": 2.17, "highest_NQR_line_MHz": 1.09}, "Cu2": {"Vzz_1e21_V_per_m2": -2.28, "asymmetry": 0.07, "isotope": "63Cu", "quadrupole_coupling_size_MHz": 12.1, "highest_NQR_line_MHz": 6.07}, "Au": {"Vzz_1e21_V_per_m2": -4.45, "asymmetry": 0.0, "Vzz_axis": "along c", "isotope": "197Au", "quadrupole_coupling_size_MHz": 58.9, "highest_NQR_line_MHz": 29.5}, "Sb1": {"Vzz_1e21_V_per_m2": -28.5, "asymmetry": 0.0, "isotope": "121Sb", "quadrupole_coupling_size_MHz": 374, "highest_NQR_line_MHz": 112}, "Sb2": {"Vzz_1e21_V_per_m2": -29.0, "asymmetry": 0.0, "isotope": "121Sb", "quadrupole_coupling_size_MHz": 381, "highest_NQR_line_MHz": 114}, "Sb3": {"Vzz_1e21_V_per_m2": 7.56, "asymmetry": 0.21, "isotope": "121Sb", "quadrupole_coupling_size_MHz": 99.3, "highest_NQR_line_MHz": 29.5}}}, "ground_state": {"method": "r²SCAN", "program": "dft", "energy_above_hull_meV_per_atom": 43, "magnetic_order": "none"}, "notes_on_the_results": {"notes": ["By Löwdin's projections in the DFT code, Au's d orbitals hold 9.70 electrons, and dxy + dx²−y² − (dxz + dyz)/2 − dz² is +0.03, with z along the axis of Vzz. These counts move charge from anions to cations, so they compare only between sites with like neighbours, and to about 0.03 electron. A positive imbalance makes Vzz more positive, but uneven p orbitals, which aren't counted, often outweigh it.", "The gradient at Au is less sure than the known error says. Those of linear gold(I) were 11 to 38% too small, and those of square-planar gold(III) up to 1.9 mm/s off, most of all where the measured one is near zero.", "At Sr, Cu1, Cu2, Sb1, Sb2 and Sb3, a coarser mesh of k-points may change the gradient by up to a quarter, or by 0.04 × 10²¹ V/m² where it is small."]}, "run_times": {"this_property": ["r²SCAN single point with electric field gradients (10 atoms, 1,620 k-points): 1.8 min on 4 vCPUs (Intel Xeon).", "r²SCAN single point with electric field gradients on a coarser k-mesh as a check (10 atoms, 784 k-points): 50 s on 4 vCPUs (Intel Xeon).", "r²SCAN single point (10 atoms, 384 k-points): 44 s on 4 vCPUs (AMD EPYC).", "Together these used 13 vCPU-minutes."]}}